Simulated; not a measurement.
{"series": "Ti in place of the oxide's cation at the interface, for orthorhombic Hf₀.₅Zr₀.₅O₂ between electrodes, by the electrode", "what_changes": "the electrode", "about": "These values are gathered from the members' own records, and the series may have further members that aren't given here. A pair of members is compared in the methods that have both. The methods disagree on it if two put it in opposite orders, each by more than any stated margin, and it's otherwise too close to tell if one is within that margin. Signs are counted likewise. A percentage is null where the mean size is within the margin. Agreement between methods doesn't show that they're right.", "quantities": [{"quantity": "the formation energy at the electrode's Fermi level, with atoms from their elements, in eV", "methods_and_checks": ["Plane-wave PAW DFT, with waves that fade out about a cutoff of 510 eV and end at 561, a shifted 2×2×1 k-mesh and 0.2 eV of Gaussian smearing, extrapolated to none. The meta-GGA r²SCAN relaxed all the atoms, and so did the screened hybrid HSE06 for a defect that was put over 3.5 Å into the oxide. The other values, with the meta-GGA LAK's and the GGA PBEsol's, are single points on r²SCAN's structures. Each functional's last run had a search for lower electronic states, and a free spin unless a note says otherwise. A hybrid gives the oxide the widest gap of these, and is the least suited to the metal. Against 10 measured barriers for electrons, in stacks with stoichiometric interfaces, HSE06 was 1.34 eV off on average (42% of their size), mostly too low. That failed our check, as it did no better between like cases than predicting no change. Against 8 measured barriers for electrons, in stacks with oxidised interfaces, HSE06 was 0.80 eV off on average (25% of their size), mostly too low. That failed our check, as it did no better between like cases than predicting no change. A defect's shift of the barrier had the measured sign in 9 of 9 cases in HSE06, as a median over sites, though 7 of those medians were under 0.1 eV. No formation energy or size of a shift was checked. The members also differ in their sites' own bonding. Each stack has its own density, of 6 to 11 × 10¹³ defects per cm², and no energy is corrected to a lone defect."], "members": [{"member": "TiN(111) with 5.6 more O per nm², 3.0 Å from the electrode's outer plane at interface 1, in the orthorhombic Hf₀.₅Zr₀.₅O₂, where Hf163 had seven O", "note": "In LAK, r²SCAN and PBEsol the oxide's inner atoms hold a little charge at the Fermi level, in the tails of the electrode's states or in states of their own. The clean oxide has filled states of its own in its gap, 1.1 eV under the Fermi level in r²SCAN. With a free spin HSE06 makes a false magnet of this electrode (0.19 μB on its average atom), which its values here include. In HSE06 the spins of far atoms differ from the clean stack's, which adds noise to that energy. The oxide's first layer at interface 1 is polarised the other way, which makes a head-to-head wall about 5 Å in, with an extra O atom. The Zr atoms at the head-to-head wall can trap electrons, which then count in the charge state of a defect beside them.", "HSE06": -0.11, "LAK": -0.08, "r²SCAN": 0.15, "PBEsol": 0.5}, {"member": "TiN(111) with 5.6 more O per nm², 3.0 Å from the electrode's outer plane at interface 2, where Zr342 had six O", "note": "In LAK, r²SCAN and PBEsol the oxide's inner atoms hold a little charge at the Fermi level, in the tails of the electrode's states or in states of their own. The clean oxide has filled states of its own in its gap, 1.1 eV under the Fermi level in r²SCAN. The oxide's first layer at interface 1 is polarised the other way, which makes a head-to-head wall about 5 Å in, with an extra O atom. The Zr atoms at the head-to-head wall can trap electrons, which then count in the charge state of a defect beside them.", "LAK": 0.65, "r²SCAN": 0.87, "PBEsol": 1.2}, {"member": "TiN(111), 2.8 Å from the electrode's outer plane at interface 1, where Zr160 had six O", "note": "In r²SCAN O147 has left its site, 1.3 Å from the electrode's outer plane at interface 1, for a place 2.9 Å away and 1.1 Å from the electrode's outer plane at interface 1. So the values are of the defect together with that rearrangement. In LAK, r²SCAN and PBEsol the oxide's inner atoms hold a little charge at the Fermi level, in the tails of the electrode's states or in states of their own. In LAK and r²SCAN the spins of far atoms differ from the clean stack's, which adds noise to that energy.", "LAK": 0.35, "r²SCAN": 0.49, "PBEsol": 0.77}], "agreement": {"margin": 0.05, "all methods": {"on_each_member's_sign": {"agree": 2, "disagree": 1}, "on_each_pair's_order": {"agree": 3, "disagree": 0}}, "r²SCAN against LAK": {"on_each_member's_sign": {"agree": 2, "disagree": 1}, "on_each_pair's_order": {"agree": 3, "disagree": 0}, "mean_difference": 0.197, "mean_absolute_difference_as_percent_of_the_mean_size": 54.6, "mean_absolute_difference_in_changes_between_members_as_percent_of_their_mean_size": 12.3}, "PBEsol against LAK": {"on_each_member's_sign": {"agree": 2, "disagree": 1}, "on_each_pair's_order": {"agree": 3, "disagree": 0}, "mean_difference": 0.517, "mean_absolute_difference_as_percent_of_the_mean_size": 143.5, "mean_absolute_difference_in_changes_between_members_as_percent_of_their_mean_size": 21.9}}}, {"quantity": "the shift of the electron barrier at the nearer interface, scaled in proportion to 10¹⁴ defects per cm², in eV", "methods_and_checks": ["Plane-wave PAW DFT, with waves that fade out about a cutoff of 510 eV and end at 561, a shifted 2×2×1 k-mesh and 0.2 eV of Gaussian smearing, extrapolated to none. The meta-GGA r²SCAN relaxed all the atoms, and so did the screened hybrid HSE06 for a defect that was put over 3.5 Å into the oxide. The other values, with the meta-GGA LAK's and the GGA PBEsol's, are single points on r²SCAN's structures. Each functional's last run had a search for lower electronic states, and a free spin unless a note says otherwise. A hybrid gives the oxide the widest gap of these, and is the least suited to the metal. Against 10 measured barriers for electrons, in stacks with stoichiometric interfaces, HSE06 was 1.34 eV off on average (42% of their size), mostly too low. That failed our check, as it did no better between like cases than predicting no change. Against 8 measured barriers for electrons, in stacks with oxidised interfaces, HSE06 was 0.80 eV off on average (25% of their size), mostly too low. That failed our check, as it did no better between like cases than predicting no change. A defect's shift of the barrier had the measured sign in 9 of 9 cases in HSE06, as a median over sites, though 7 of those medians were under 0.1 eV. No formation energy or size of a shift was checked. The members also differ in their sites' own bonding. Each stack has its own density, of 6 to 11 × 10¹³ defects per cm², and no energy is corrected to a lone defect."], "members": [{"member": "TiN(111) with 5.6 more O per nm², 3.0 Å from the electrode's outer plane at interface 1, in the orthorhombic Hf₀.₅Zr₀.₅O₂, where Hf163 had seven O", "note": "In LAK, r²SCAN and PBEsol the oxide's inner atoms hold a little charge at the Fermi level, in the tails of the electrode's states or in states of their own. The clean oxide has filled states of its own in its gap, 1.1 eV under the Fermi level in r²SCAN. With a free spin HSE06 makes a false magnet of this electrode (0.19 μB on its average atom), which its values here include. In HSE06 the spins of far atoms differ from the clean stack's, which adds noise to that energy. The oxide's first layer at interface 1 is polarised the other way, which makes a head-to-head wall about 5 Å in, with an extra O atom. The Zr atoms at the head-to-head wall can trap electrons, which then count in the charge state of a defect beside them.", "HSE06": 0.24, "LAK": 0.16, "r²SCAN": 0.18, "PBEsol": 0.11}, {"member": "TiN(111) with 5.6 more O per nm², 3.0 Å from the electrode's outer plane at interface 2, where Zr342 had six O", "note": "In LAK, r²SCAN and PBEsol the oxide's inner atoms hold a little charge at the Fermi level, in the tails of the electrode's states or in states of their own. The clean oxide has filled states of its own in its gap, 1.1 eV under the Fermi level in r²SCAN. The oxide's first layer at interface 1 is polarised the other way, which makes a head-to-head wall about 5 Å in, with an extra O atom. The Zr atoms at the head-to-head wall can trap electrons, which then count in the charge state of a defect beside them.", "LAK": 0.18, "r²SCAN": 0.18, "PBEsol": 0.06}, {"member": "TiN(111), 2.8 Å from the electrode's outer plane at interface 1, where Zr160 had six O", "note": "In r²SCAN O147 has left its site, 1.3 Å from the electrode's outer plane at interface 1, for a place 2.9 Å away and 1.1 Å from the electrode's outer plane at interface 1. So the values are of the defect together with that rearrangement. In LAK, r²SCAN and PBEsol the oxide's inner atoms hold a little charge at the Fermi level, in the tails of the electrode's states or in states of their own. In LAK and r²SCAN the spins of far atoms differ from the clean stack's, which adds noise to that energy.", "LAK": 0.1, "r²SCAN": 0.08, "PBEsol": 0.06}], "agreement": {"margin": 0.02, "all methods": {"on_each_member's_sign": {"agree": 3, "disagree": 0}, "on_each_pair's_order": {"agree": 1, "disagree": 0, "too_close_to_tell": 2}}, "r²SCAN against LAK": {"on_each_member's_sign": {"agree": 3, "disagree": 0}, "on_each_pair's_order": {"agree": 2, "disagree": 0, "too_close_to_tell": 1}, "mean_difference": 0.0, "mean_absolute_difference_as_percent_of_the_mean_size": 9.1, "mean_absolute_difference_in_changes_between_members_as_percent_of_their_mean_size": 50.0}, "PBEsol against LAK": {"on_each_member's_sign": {"agree": 3, "disagree": 0}, "on_each_pair's_order": {"agree": 1, "disagree": 0, "too_close_to_tell": 2}, "mean_difference": -0.07, "mean_absolute_difference_as_percent_of_the_mean_size": 47.7, "mean_absolute_difference_in_changes_between_members_as_percent_of_their_mean_size": 100.0}}}]}